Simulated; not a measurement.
{"formula": "Rb2TcI4Br2", "space_group": "C2/m", "property": "altermagnetism and spin splitting", "method": {"name": "r²SCAN+rVV10", "program": "dft", "known_error": "Its classing of a given order agreed with a second analysis for all 137 antiferromagnets in our tests, so it is as sure as the calculated order and structure."}, "notes": ["The values leave out spin–orbit coupling.", "The remaining notes are on the crystal's structure and ground state.", "Without a U, the gap in r²SCAN+rVV10 of a compound with moments on an open d shell can be several times too narrow.", "r²SCAN+rVV10 can choose the wrong magnetic order, or give one to a crystal that really has none."], "structure": {"cell": {"a": 10.383, "b": 11.42, "c": 7.629, "beta": 133.05}, "sites": [["Rb", "4h", 0, 0.2273, 0.5], ["Tc", "2a", 0, 0, 0], ["I", "4g", 0, 0.2408, 0], ["I", "4i", 0.2822, 0, 0.4872], ["Br", "4i", 0.2077, 0, 0.9355]], "relaxed_in": "r²SCAN+rVV10", "starting_structure": "a calculated one from the Alexandria database"}, "values": {"is_altermagnet": false, "largest_spin_moment_within_a_sphere_μB": 2.21}, "ground_state": {"method": "r²SCAN+rVV10", "program": "dft", "energy_above_hull_meV_per_atom": 2, "magnetic_order": "antiferromagnetic"}, "notes_on_the_results": {"notes": ["In the calculated order, spins are parallel out to 7.63 Å, and opposed in all of the Tc–Tc pairs at 7.72 Å and in all at 7.98 Å. The real crystal's pattern can be another.", "It isn't an altermagnet, since a translation takes one spin's atoms to the other's, which makes the two spins' bands the same at every k-point. None of the orders that were searched is one."]}}